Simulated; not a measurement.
{"formula": "CsNaBa2I6", "space_group": "R3", "property": "Bader charges", "method": {"name": "r²SCAN+rVV10, with Bader's analysis of the density", "program": "our DFT code", "known_error": "In our tests on over 100 crystals, our DFT code's and VASP's mean charges of an element differed by 0.01 e in the median, and by about 0.3 e at most, in perchlorates, where our DFT code's match a calculation with all the electrons."}, "notes": ["A Bader charge is not an oxidation state: in a salt it's usually smaller, and in an alloy it also counts how the atoms share the space.", "Our own script averages the atoms' charges, and gives any maximum of the density on a bond between two like atoms of a non-metal or metalloid to those atoms.", "The values leave out spin–orbit coupling.", "The remaining notes are on the crystal's structure and ground state.", "The gap of a halide in r²SCAN+rVV10 is typically 25 to 35% too narrow, by our tests.", "With spin–orbit coupling a gap in r²SCAN+rVV10 is usually too narrow, so it needn't be nearer the real one than the gap without."], "structure": {"cell": {"a": 8.741, "c": 23}, "sites": [["Cs", "3a", 0, 0, 0], ["Na", "3a", 0, 0, 0.4739], ["Ba", "3a", 0, 0, 0.2753], ["Ba", "3a", 0, 0, 0.7921], ["I", "9b", 0.0231, 0.334, 0.5461], ["I", "9b", 0.0268, 0.6094, 0.0466]], "relaxed_in": "r²SCAN+rVV10", "starting_structure": "a calculated one from the Alexandria database"}, "values": {"mean_charges_e": {"Cs": 0.83, "Na": 0.88, "Ba": 1.52, "I": -0.79}, "mean_basin_volumes_Å3": {"Cs": 41.0, "Na": 11.0, "Ba": 30.0, "I": 61.1}}, "ground_state": {"method": "r²SCAN+rVV10", "program": "our DFT code", "energy_above_hull_meV_per_atom": 105, "magnetic_order": "none"}, "notes_on_the_results": {"notes": ["The basins leave out 6% of the cell, where the density is under 0.001 electrons per bohr³."]}, "run_times": {"this_property": ["Our DFT code, r²SCAN+rVV10 single point with Bader charges (10 atoms, 98 k-points): 84 s on 4 vCPUs (Intel Xeon)."]}}